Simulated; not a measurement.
{"material": "Hf0.5Zr0.5O2 with Y on 12.5% of the cation sites, Ce on 6.25% of the cation sites and compensating vacancies on 3.12% of the O sites, stress-free", "wanted": "its permittivity, stiffness and piezoelectric constants", "series": ["Hf0.5Zr0.5O2 with 4 X on cation sites, 2 Ce on cation sites and 2 anion vacancies, in a cell of 32 formula units, stress-free: the element X changes", "Hf0.5Zr0.5O2 with 4 Y on cation sites, 2 X on cation sites and 2 anion vacancies, in a cell of 32 formula units, stress-free: the element X changes", "Hf0.5Zr0.5O2 with 2n Y on cation sites, n Ce on cation sites and n anion vacancies, in a cell of 32 formula units, stress-free: the number n changes", "Fluorite oxides with 4 Y on cation sites, 2 Ce on cation sites and 2 anion vacancies, in a cell of 32 formula units, stress-free: the host changes"], "method": "Plane-wave PAW DFT in our DFT code, at 0 K, in a neutral periodic cell of 32 formula units, Hf13Zr13Y4Ce2O62, with a smooth cutoff centred at 570 eV (510 in HSE06). Structures were searched with the learned potential PET-MAD, and relaxed on the forces of r²SCAN+rVV10. The cations are in one fixed quasi-random arrangement. Vacancies and guest anions are on the lowest sites that a search of each stress-free phase found. The search for the tetragonal phase leans against forms in which Hf and Zr lose their eighth bond, so such a form can lie lower. The cell's edges are relaxed and its angles held, but for the monoclinic one. Values in r²SCAN, PBEsol, LDA and HSE06 are each relaxed again in that functional, on its own lattice. Gaps are between the last filled and the first empty level on four k-points that include Γ, after a search for lower electronic states. Optical permittivities and Born charges are by perturbation theory, on k-points that our DFT code refines. The ions' harmonic response, the stiffness and the Berry phases are by finite differences on the k-point (¼, ¼, ¼), and in HSE06 on those four points.", "definitions": "Permittivities are relative and at fixed strain, stiffnesses are at fixed field, and piezoelectric constants are the proper ones. All are those of one domain, with no part from moving walls, hopping defects or a change of phase. Axes 1, 2 and 3 are x, y and z, which lie along or near each cell's a, b and c. In the polar phase a is the long axis, and c points along the polarisation as counted from the fluorite structure. The tetragonal phase has a cell like the fluorite's, and its fourfold axis is that of its largest shift, which is usually a. d33f is along c, with the plane across it clamped. A mean is a third of the trace. The effective polar frequency is that at which one vibration with all the Born charges' strength would give the ions' part of the permittivity. The shifts are means along axis 3, for a field or a strain along it, and linearity is tested only there. Coordinations are Hoppe's effective ones.", "known_errors": ["Mean errors of r²SCAN+rVV10 against measurements at room temperature, with marks that were set beforehand: monoclinic and polar fluorites' static permittivity, 17% on 4 values (mark 25%); bulk yttria-stabilised zirconia's static permittivity, 21% on 4 values (mark 20%) and 44% on 1 change with doping, which misses; doped tetragonal and cubic films' static permittivity, 41% on 6 values (mark 25%), which misses; yttria-stabilised zirconia's optical permittivity, 9% on 1 value (mark 10%).", "For HfO2 and its alloys alone, the sizes were off by these amounts: static permittivity −31 to +145% (8 values).", "For ZrO2 and its alloys alone, the sizes were off by these amounts: static permittivity −11 to +27% (6 values); optical permittivity +9% (1 value).", "Laboratories differ by up to about half on these permittivities. Stiffnesses, piezoelectric constants, strained films and uncompensated vacancies weren't checked against measurements.", "Against denser k-meshes, in one or two doped cells, the semilocal permittivities, stiffnesses and e33 moved by 0.2% at most, and the shears' e by under 2%, but the one k-point splits tetragonal HfO2's two equal principal values by up to 6%.", "In 16 polar cells VASP, along our DFT code's patterns of shifts, differed on average by 2.9% in the ions' part of ε33, 3.7% in e33 and 0.6% in C33.", "In 3 doped hafnias, the standard deviation between two or three quasi-random arrangements was 0 to 2% in the monoclinic phase's mean static permittivity, 1 to 5% in the polar one's, 18 to 39% in the tetragonal one's and 7 to 43% in e33.", "In 5 doped zirconias, the standard deviation between two or three quasi-random arrangements was 0 to 1% in the monoclinic phase's mean static permittivity, 1 to 10% in the polar one's, 2 to 7% in the tetragonal one's and 3 to 32% in e33."], "doubts": ["Some of these results are doubtful; see the notes after them."], "phases": {"polar orthorhombic (Pca2₁)": {"mean_static_permittivity": {"r²SCAN+rVV10": 28.1, "r²SCAN": 29.0, "PBEsol": 30.7, "HSE06": 27.7}, "static_permittivity_11_22_33": {"r²SCAN+rVV10": [23.0, 27.3, 34.0], "r²SCAN": [23.6, 28.4, 34.9], "PBEsol": [24.7, 29.6, 37.9], "HSE06": [22.6, 27.0, 33.3]}, "mean_optical_permittivity": {"r²SCAN+rVV10": 4.87, "r²SCAN": 4.85, "PBEsol": 5.32, "HSE06": 4.48}, "e33_C_per_m2": {"r²SCAN+rVV10": -0.57, "r²SCAN": -0.36, "PBEsol": -0.37, "HSE06": -0.22}, "e31_C_per_m2": {"r²SCAN+rVV10": 0.26, "r²SCAN": 0.1, "PBEsol": 0.63, "HSE06": 0.16}, "e32_C_per_m2": {"r²SCAN+rVV10": -0.44, "r²SCAN": -0.45, "PBEsol": -0.24, "HSE06": -0.38}, "e15_C_per_m2": {"r²SCAN+rVV10": 0.14, "r²SCAN": 0.11, "PBEsol": 0.18, "HSE06": 0.12}, "e24_C_per_m2": {"r²SCAN+rVV10": 0.83, "r²SCAN": 0.83, "PBEsol": 0.92, "HSE06": 0.78}, "d33_pm_per_V": {"r²SCAN+rVV10": -1.6, "r²SCAN": -0.8, "PBEsol": -1.5, "HSE06": -0.4}, "d31_pm_per_V": {"r²SCAN+rVV10": 2.1, "r²SCAN": 1.5, "PBEsol": 3.5, "HSE06": 1.6}, "d32_pm_per_V": {"r²SCAN+rVV10": -1.2, "r²SCAN": -1.3, "PBEsol": -1.1, "HSE06": -1.2}, "d15_pm_per_V": {"r²SCAN+rVV10": 2.4, "r²SCAN": 2.2, "PBEsol": 3.3, "HSE06": 2.4}, "d24_pm_per_V": {"r²SCAN+rVV10": 12.2, "r²SCAN": 12.7, "PBEsol": 15.0, "HSE06": 11.6}, "d33f_pm_per_V": {"r²SCAN+rVV10": -1.4, "r²SCAN": -0.82, "PBEsol": -0.88, "HSE06": -0.44}, "C11_C22_C33_GPa": {"r²SCAN+rVV10": [348, 403, 396], "r²SCAN": [330, 396, 391], "PBEsol": [329, 388, 383], "HSE06": [329, 405, 401]}, "C23_C13_C12_GPa": {"r²SCAN+rVV10": [140, 118, 134], "r²SCAN": [135, 109, 126], "PBEsol": [137, 115, 128], "HSE06": [135, 105, 122]}, "C44_C55_C66_GPa": {"r²SCAN+rVV10": [72, 65, 83], "r²SCAN": [70, 60, 79], "PBEsol": [66, 58, 77], "HSE06": [72, 58, 79]}, "Hill_bulk_and_shear_moduli_GPa": {"r²SCAN+rVV10": [213, 90], "r²SCAN": [204, 87], "PBEsol": [205, 84], "HSE06": [204, 88]}, "gap_eV": {"r²SCAN+rVV10": 2.34, "r²SCAN": 2.3, "PBEsol": 2.09, "HSE06": 4.03}, "lattice_constants_A": {"r²SCAN+rVV10": [5.239, 5.126, 5.14], "r²SCAN": [5.257, 5.137, 5.153], "PBEsol": [5.228, 5.118, 5.132], "HSE06": [5.246, 5.127, 5.143]}, "no_value": {"LDA": "It relaxed to a structure nearer to the cubic phase. It ended 0.20 Å rms from the pure cubic phase, with 0 atoms over 0.7 Å from its sites, and 15% of the way to the monoclinic phase."}, "what_explains_them_in_r²SCAN+rVV10": {"volume_per_cation_site_A3": 34.51, "density_g_per_cm3": 7.719, "by_element": {"Y": {"coordination": 7.0, "bond_A": 2.304, "bader_charge_e": 2.26, "mean_born_charge_e": 3.99, "shift_against_O_pm_per_MV_per_cm": 1.84, "shift_against_O_pm_per_percent_of_strain": -0.96}, "Hf": {"coordination": 6.6, "bond_A": 2.134, "bader_charge_e": 2.72, "mean_born_charge_e": 5.22, "shift_against_O_pm_per_MV_per_cm": 1.24, "shift_against_O_pm_per_percent_of_strain": -0.55}, "Zr": {"coordination": 6.4, "bond_A": 2.137, "bader_charge_e": 2.68, "mean_born_charge_e": 5.33, "shift_against_O_pm_per_MV_per_cm": 1.4, "shift_against_O_pm_per_percent_of_strain": -0.43}, "Ce": {"coordination": 7.1, "bond_A": 2.294, "bader_charge_e": 2.41, "mean_born_charge_e": 5.35, "shift_against_O_pm_per_MV_per_cm": 1.2, "shift_against_O_pm_per_percent_of_strain": -0.37}, "O": {"coordination": 3.4, "bond_A": 2.158, "bader_charge_e": -1.36, "mean_born_charge_e": -2.64}}, "largest_shear_stress_that_the_held_shape_leaves_GPa": 1.6, "anions'_mean_polar_shift_A": 0.178, "vacancies'_and_guest_anions'_sites": [{"what": "anion vacancy", "bonded_sites": ["Zr", "Zr", "Zr"], "nearest_dopant_A": 4.2, "nearest_vacancy_A": 3.0}, {"what": "anion vacancy", "bonded_sites": ["Hf", "Zr", "Zr"], "nearest_dopant_A": 3.7, "nearest_vacancy_A": 3.0}], "effective_polar_frequency_per_cm": 264, "ions'_part_of_the_permittivity_33": {"linear": 29.2, "between fields of ±1 MV/cm": 30.2}, "with_the_ions_clamped": {"e33_C_per_m2": 0.41, "C33_GPa": 430}, "ions'_part_of_e33_C_per_m2": {"linear": -0.99, "between strains of ±0.5%": -1.0}}}, "tetragonal (P4₂/nmc)": {"mean_static_permittivity": {"r²SCAN+rVV10": 27.2, "r²SCAN": 28.7, "PBEsol": 29.2, "LDA": 27.4, "HSE06": 27.3}, "static_permittivity's_principal_values": {"r²SCAN+rVV10": [25.8, 26.8, 28.9], "r²SCAN": [27.1, 28.2, 30.6], "PBEsol": [27.4, 29.1, 31.2], "LDA": [25.2, 28.3, 28.8], "HSE06": [26.0, 27.2, 28.7]}, "mean_optical_permittivity": {"r²SCAN+rVV10": 4.93, "r²SCAN": 4.91, "PBEsol": 5.39, "LDA": 5.39, "HSE06": 4.53}, "Hill_bulk_and_shear_moduli_GPa": {"r²SCAN+rVV10": [214, 87]}, "gap_eV": {"r²SCAN+rVV10": 2.16, "r²SCAN": 2.14, "PBEsol": 1.91, "LDA": 1.95, "HSE06": 3.94}, "lattice_constants_A": {"r²SCAN+rVV10": [5.134, 5.146, 5.152], "r²SCAN": [5.146, 5.161, 5.166], "PBEsol": [5.126, 5.135, 5.14], "LDA": [5.083, 5.091, 5.097], "HSE06": [5.137, 5.149, 5.152]}, "share_of_Hf_and_Zr_with_eight_bonds_of_those_that_vacancies_allow": {"r²SCAN+rVV10": 0.46, "r²SCAN": 0.46, "PBEsol": 0.46, "LDA": 0.56, "HSE06": 0.46}, "note": "In r²SCAN+rVV10 it's nearer to the cubic phase than to the tetragonal one.", "what_explains_them_in_r²SCAN+rVV10": {"volume_per_cation_site_A3": 34.03, "density_g_per_cm3": 7.829, "by_element": {"Y": {"coordination": 7.7, "bond_A": 2.32, "bader_charge_e": 2.26, "mean_born_charge_e": 3.98, "shift_against_O_pm_per_MV_per_cm": 0.74}, "Hf": {"coordination": 6.7, "bond_A": 2.133, "bader_charge_e": 2.72, "mean_born_charge_e": 5.24, "shift_against_O_pm_per_MV_per_cm": 0.88}, "Zr": {"coordination": 7.0, "bond_A": 2.168, "bader_charge_e": 2.69, "mean_born_charge_e": 5.37, "shift_against_O_pm_per_MV_per_cm": 0.91}, "Ce": {"coordination": 7.1, "bond_A": 2.297, "bader_charge_e": 2.39, "mean_born_charge_e": 5.24, "shift_against_O_pm_per_MV_per_cm": 0.83}, "O": {"coordination": 3.5, "bond_A": 2.174, "bader_charge_e": -1.36, "mean_born_charge_e": -2.65}}, "largest_shear_stress_that_the_held_shape_leaves_GPa": 0.6, "anions'_mean_tetragonal_shift_along_a_b_c_A": [0.1, 0.1, 0.09], "vacancies'_and_guest_anions'_sites": [{"what": "anion vacancy", "bonded_sites": ["Hf", "Hf", "Zr", "Zr"], "nearest_dopant_A": 4.3, "nearest_vacancy_A": 5.8}, {"what": "anion vacancy", "bonded_sites": ["Ce", "Hf", "Hf", "Zr"], "nearest_dopant_A": 2.2, "nearest_vacancy_A": 5.8}], "effective_polar_frequency_per_cm": 270, "ions'_part_of_the_permittivity_33": {"linear": 22.6, "between fields of ±1 MV/cm": 22.6}}}, "monoclinic (P2₁/c)": {"mean_static_permittivity": {"r²SCAN+rVV10": 19.4, "r²SCAN": 19.4, "PBEsol": 19.9, "HSE06": 18.6}, "static_permittivity's_principal_values": {"r²SCAN+rVV10": [18.0, 18.9, 21.4], "r²SCAN": [17.7, 19.1, 21.4], "PBEsol": [18.3, 19.5, 22.0], "HSE06": [17.0, 18.4, 20.4]}, "mean_optical_permittivity": {"r²SCAN+rVV10": 4.69, "r²SCAN": 4.65, "PBEsol": 5.08, "HSE06": 4.29}, "Hill_bulk_and_shear_moduli_GPa": {"r²SCAN+rVV10": [141, 76]}, "gap_eV": {"r²SCAN+rVV10": 2.17, "r²SCAN": 2.17, "PBEsol": 1.96, "HSE06": 3.91}, "lattice_constants_A": {"r²SCAN+rVV10": [5.344, 5.199, 5.194], "r²SCAN": [5.38, 5.221, 5.213], "PBEsol": [5.351, 5.2, 5.194], "HSE06": [5.376, 5.221, 5.207]}, "no_value": {"LDA": "It distorted past our own limits for counting it as that phase. It ended 0.29 Å rms from the pure monoclinic phase, with 6 atoms over 0.7 Å from its sites, and 36% of the way to the tetragonal phase."}, "what_explains_them_in_r²SCAN+rVV10": {"angles_deg": [90.0, 90.0, 98.1], "volume_per_cation_site_A3": 35.72, "density_g_per_cm3": 7.459, "by_element": {"Y": {"coordination": 6.8, "bond_A": 2.287, "bader_charge_e": 2.25, "mean_born_charge_e": 3.94, "shift_against_O_pm_per_MV_per_cm": 0.57}, "Hf": {"coordination": 6.3, "bond_A": 2.114, "bader_charge_e": 2.71, "mean_born_charge_e": 5.13, "shift_against_O_pm_per_MV_per_cm": 0.58}, "Zr": {"coordination": 6.5, "bond_A": 2.138, "bader_charge_e": 2.68, "mean_born_charge_e": 5.2, "shift_against_O_pm_per_MV_per_cm": 0.57}, "Ce": {"coordination": 7.1, "bond_A": 2.3, "bader_charge_e": 2.4, "mean_born_charge_e": 5.21, "shift_against_O_pm_per_MV_per_cm": 0.65}, "O": {"coordination": 3.3, "bond_A": 2.147, "bader_charge_e": -1.35, "mean_born_charge_e": -2.59}}, "largest_shear_stress_that_the_held_shape_leaves_GPa": 1.1, "vacancies'_and_guest_anions'_sites": [{"what": "anion vacancy", "bonded_sites": ["Hf", "Hf", "Zr"], "nearest_dopant_A": 3.6, "nearest_vacancy_A": 9.5}, {"what": "anion vacancy", "bonded_sites": ["Hf", "Hf", "Zr"], "nearest_dopant_A": 3.6, "nearest_vacancy_A": 9.5}], "effective_polar_frequency_per_cm": 322, "ions'_part_of_the_permittivity_33": {"linear": 14.3, "between fields of ±1 MV/cm": 14.3}}}}, "changes": {"from": "Hf0.5Zr0.5O2, stress-free", "the polar phase's mean static permittivity": {"r²SCAN+rVV10": 5.2, "r²SCAN": 5.4, "PBEsol": 6.5, "HSE06": 5.0, "methods_agree_on_the_sign": "yes"}, "the polar phase's e33, in C/m²": {"r²SCAN+rVV10": 0.95, "r²SCAN": 1.01, "PBEsol": 1.07, "HSE06": 1.13, "methods_agree_on_the_sign": "yes"}, "the polar phase's d33 with its plane clamped, in pm/V": {"r²SCAN+rVV10": 2.48, "r²SCAN": 2.66, "PBEsol": 2.94, "HSE06": 2.88, "methods_agree_on_the_sign": "yes"}, "the tetragonal phase's mean static permittivity": {"r²SCAN+rVV10": -33.0, "r²SCAN": -48.6, "PBEsol": -34.2, "LDA": -18.8, "HSE06": -35.6, "methods_agree_on_the_sign": "yes"}, "the monoclinic phase's mean static permittivity": {"r²SCAN+rVV10": 0.9, "r²SCAN": 0.6, "PBEsol": 0.5, "HSE06": 0.5, "methods_agree_on_the_sign": "yes"}}, "r²SCAN+rVV10_structure_of_the_polar_phase": {"cell_A": [[10.479, 0.0, 0.0], [0.0, 10.252, 0.0], [0.0, 0.0, 10.281]], "fractional_positions": {"Y": "0.9980 0.0024 0.0033; 0.4908 0.4939 0.4918; 0.5013 0.2493 0.2464; 0.2613 0.4925 0.7490", "Hf": "0.9872 0.9881 0.5120; 0.0175 0.7560 0.2544; 0.9903 0.4836 0.4964; 0.0130 0.2605 0.7544; 0.7417 0.7557 0.5015; 0.7293 0.2505 0.4995; 0.5183 0.7555 0.2458; 0.4869 0.4925 0.0057; 0.5119 0.2553 0.7580; 0.2661 0.9842 0.2392; 0.2344 0.7530 0.9994; 0.2387 0.7663 0.5010; 0.2404 0.2632 0.0130", "Zr": "0.0167 0.7515 0.7517; 0.9870 0.4958 0.0010; 0.9901 0.2536 0.2406; 0.7659 0.9913 0.7540; 0.7743 0.9877 0.2562; 0.7403 0.7620 0.0055; 0.7612 0.4902 0.2523; 0.7341 0.2625 0.9999; 0.4909 0.9956 0.9960; 0.5032 0.9930 0.4858; 0.2460 0.9919 0.7641; 0.2605 0.5022 0.2426; 0.2424 0.2651 0.4979", "Ce": "0.7565 0.4992 0.7417; 0.5036 0.7555 0.7417", "O": "0.8662 0.8579 0.8768; 0.8852 0.8528 0.6268; 0.8760 0.8546 0.3809; 0.8880 0.8583 0.1350; 0.9331 0.5924 0.8304; 0.8431 0.5948 0.5626; 0.9404 0.5836 0.3201; 0.8209 0.5964 0.0769; 0.8712 0.3491 0.8743; 0.8885 0.3461 0.6171; 0.8572 0.3533 0.3736; 0.8819 0.3668 0.1212; 0.9250 0.0965 0.8171; 0.8249 0.0904 0.5775; 0.9336 0.0972 0.3502; 0.8441 0.1219 0.1116; 0.6187 0.9019 0.8767; 0.6381 0.8926 0.6166; 0.6226 0.8767 0.3744; 0.6415 0.8964 0.1287; 0.6804 0.6642 0.8402; 0.6083 0.6405 0.5945; 0.6808 0.6500 0.3332; 0.5710 0.6592 0.0780; 0.6105 0.3883 0.8801; 0.6311 0.3707 0.6255; 0.6221 0.3782 0.3721; 0.6339 0.3941 0.1224; 0.6761 0.1560 0.8269; 0.5575 0.1477 0.5862; 0.6528 0.1213 0.3517; 0.5884 0.1479 0.0711; 0.3558 0.8633 0.8785; 0.3721 0.9124 0.6137; 0.3748 0.8575 0.3660; 0.3897 0.8654 0.1235; 0.4340 0.5880 0.8395; 0.3500 0.6368 0.5924; 0.4285 0.5978 0.3094; 0.3212 0.5973 0.0746; 0.3684 0.3456 0.8827; 0.3758 0.3372 0.6230; 0.3486 0.3746 0.3716; 0.3776 0.3699 0.1240; 0.4153 0.0944 0.8254; 0.3489 0.1130 0.3882; 0.3500 0.1105 0.1055; 0.1160 0.8847 0.8727; 0.1322 0.8806 0.6290; 0.1214 0.9059 0.3763; 0.1436 0.8764 0.1294; 0.1716 0.6552 0.8423; 0.0878 0.6428 0.5804; 0.1810 0.6591 0.3380; 0.0739 0.6502 0.0893; 0.1140 0.3807 0.8803; 0.1268 0.3830 0.6194; 0.1077 0.3531 0.3748; 0.1277 0.3886 0.1249; 0.1622 0.1393 0.8731; 0.1177 0.1282 0.5983; 0.1191 0.1330 0.1528"}}, "notes_on_the_results": {"doubts": ["In every method the polar cell lies 37 to 39% of the way from the pure phase to the tetragonal phase, so its piezoelectric constants can be far from an undistorted one's.", "Of two searches for the stress-free polar phase, before any neutral vacancy was added, the less distorted cell was kept, which lay 38% of the way to another phase or variant. The other, at 43%, was 11 meV per formula unit lower in r²SCAN+rVV10.", "The methods disagree widely on the polar phase's e33, in C/m²: from -0.57 to -0.22.", "In every method the tetragonal cell has distorted with the cell's own period, and only 46 to 56% of the Hf and Zr that could have eight bonds keep them. That can halve its permittivity.", "In every method the monoclinic cell lies 25 to 34% of the way from the pure phase to the tetragonal phase, so its permittivity can be far from an undistorted one's."]}, "run_times": ["one phase's search with PET-MAD, and its r²SCAN+rVV10 relaxations in our DFT code, 6 runs (94 atoms): 1,221 to 4,938 s each on 8 vCPUs (AMD EPYC, Intel Xeon).", "r²SCAN+rVV10 relaxations and responses to fields and strains, for 3 phases, in our DFT code (94 atoms): 6,362 s on 16 vCPUs (Intel Xeon).", "the phases relaxed again in r²SCAN, in our DFT code, with steps from PET-MAD (94 atoms): 787 s on 8 vCPUs (Intel Xeon).", "r²SCAN relaxations and responses to fields and strains, for 3 phases, in our DFT code (94 atoms): 3,639 s on 16 vCPUs (Intel Xeon).", "the phases relaxed again in PBEsol, in our DFT code, with steps from PET-MAD (94 atoms): 170 s on 8 vCPUs (Intel Xeon).", "PBEsol relaxations and responses to fields and strains, for 3 phases, in our DFT code (94 atoms): 2,543 s on 16 vCPUs (Intel Xeon).", "the phases relaxed again in LDA, in our DFT code, with steps from PET-MAD (94 atoms): 653 s on 8 vCPUs (Intel Xeon).", "LDA relaxations and responses to fields and strains, for 1 phase, in our DFT code (94 atoms): 360 s on 16 vCPUs (AMD EPYC).", "HSE06 relaxations and responses to fields and strains, for 3 phases, in our DFT code (94 atoms): 18,308 s on 16 vCPUs (AMD EPYC)."]}